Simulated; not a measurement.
{"formula": "AgAuIn2O4", "space_group": "P-6m2", "property": "lattice thermal conductivity", "of": {"temperature_K": 300}, "method": {"name": "the phonons' Boltzmann equation with three-phonon, four-phonon and isotope scattering but none by electrons, and wave-like tunnelling between branches, on forces from r²SCAN", "program": "The DFT code, phono3py 4.13 and FourPhonon 1.3, with our own scripts for the force constants", "known_error": "Our test against measurement left out runs that failed such a check."}, "notes": ["Ag and Au are ordered here on sites with like surroundings, over which a real sample may mix them at random. The conductivity is the ordered model's. Scattering by disorder is left out, so the disordered alloy's may be several times lower, above all where it mixes unlike masses.", "In r²SCAN the crystal has no gap, or one of under 0.1 eV. Heat that electrons carry, which is most of a good metal's, is left out, and so is their scattering of phonons. In our test, InAs, InSb and black phosphorus, whose calculated gaps are under 0.1 eV, came within 13% of their measured conductivities. Cu, TiC and θ-TaN came within 15% of the lattice's part in published calculations that have that scattering, but W was 4 times as high. Al was about 2 to 3.5 times as high as published even without it. TiN, HfN, TaC and NbC, which were checked for their high values, were 4 to 9 times as high as published lattice parts.", "An element's sites are numbered in the order in which the structure lists them.", "The supercells' electrons are smeared by 0.2 eV, which weakens any anomaly that comes from the Fermi surface.", "Wavevectors q are in the reciprocal axes of the conventional cell.", "The values leave out spin–orbit coupling.", "The remaining notes are on the crystal's structure and ground state.", "r²SCAN puts Cu's and Ag's filled d levels too high, so such a compound's gap is typically 0.8 to 1.5 eV too narrow, and can close."], "caution": "Some of these results are doubtful; see the notes after them.", "values": {"conductivity_W_per_m_K": null}, "structure": {"cell": {"a": 3.301, "c": 12.506}, "sites": [["Ag", "1a", 0, 0, 0], ["Au", "1d", "1/3", "2/3", 0.5], ["In", "2i", "2/3", "1/3", 0.2519], ["O", "2g", 0, 0, 0.1667], ["O", "2h", "1/3", "2/3", 0.336]], "relaxed_in": "r²SCAN", "starting_structure": "a calculated one from the Open Quantum Materials Database"}, "ground_state": {"method": "r²SCAN", "program": "dft", "energy_above_hull_meV_per_atom": 19, "magnetic_order": "none"}, "notes_on_the_results": {"notes": ["The conductivity isn't settled, since the mesh of phonons is too coarse for it.", "The solution itself came to 20.2 W/(m K), as a mean over directions. That and the figures below may be far off, and count as no values. The force constants were fitted to the forces in 108 randomly displaced supercells, without the long-range forces of Born charges, which need a gap.", "By direction, the solution came to 19.1 W/(m K) in the plane of a and b, and 22.5 along c.", "The heat capacity is 2.31 MJ/(m³ K). In displacements as large as classical thermal motion's, the cubic forces are 19% of the harmonic ones. The strongest bonds set that figure, which says little of a loosely held atom. Over all the modes, most of which carry little heat, the phonons' widths are on average 1.9% of their frequencies. Four-phonon collisions make 14% of the scattering of those that carry the heat.", "Half of the heat is carried by phonons below 48 cm⁻¹, and nine tenths below 161, in a spectrum that reaches 654 and whose widest gap runs from 266 to 321. Half is carried by free paths of over 97 nm, in modes that hold 1.4% of the heat capacity. Half is carried by phonons that are faster than 2.5 km/s, and half by those that live longer than 35 ps. These medians follow whichever modes still carry the heat, so more scattering can raise them.", "By frequency, in steps of 25 cm⁻¹ from zero, the shares of the heat are 12, 39, 7, 12, 9, 7, 5, 3 and 2%, with 4% above 225. By branch, counted from the lowest at each wavevector, the first 6 carry 22, 18, 6, 6, 10 and 7%, and the other 18 together 32%.", "These are the 8 modes with the largest shares of the heat on this mesh of 1,445 wavevectors, each with its number of equivalent wavevectors, its frequency, speed and lifetime, and their joint share: branch 2 at q = (1/17, 0, 1/5), ×12, 25 cm⁻¹, 2.8 km/s, 250 ps, 4.3%; branch 2 at q = (1/17, 1/17, 1/5), ×12, 30 cm⁻¹, 3.6 km/s, 170 ps, 4.0%; branch 4 at q = (1/17, 0, 1/5), ×12, 38 cm⁻¹, 4.1 km/s, 90 ps, 3.5%; branch 1 at q = (2/17, 0, 1/5), ×12, 32 cm⁻¹, 3.5 km/s, 140 ps, 3.1%; branch 3 at q = (1/17, 0, 0), ×6, 30 cm⁻¹, 3.8 km/s, 140 ps, 2.9%; branch 1 at q = (2/17, 1/17, 1/5), ×24, 36 cm⁻¹, 2.9 km/s, 100 ps, 2.8%; branch 2 at q = (1/17, 0, 2/5), ×12, 31 cm⁻¹, 3.2 km/s, 140 ps, 2.7%; branch 1 at q = (1/17, 0, 1/5), ×12, 18 cm⁻¹, 2.3 km/s, 230 ps, 2.7%. The modes nearest Γ also stand for the longer waves that the mesh misses, so their shares, and those of the lowest frequencies, depend on the mesh.", "It would be 31% higher without four-phonon scattering, the same with one isotope of each element, and 1% lower by relaxation times, which treat every collision as resisting the flow. The rise without four-phonon scattering is more than those collisions' share suggests, partly since it rests on modes with little other scattering, which are sampled coarsely. Tunnelling between modes gives 1% of it, or 0.16 W/(m K), which is left out of the shares of the heat above. Our own correction for the longest sound waves, which phono3py's mesh samples poorly, gives 9% of the conductivity. In grains of 100 nm, whose walls scatter every phonon, it is 9.81 W/(m K), or 48% as much. Of the heat in those grains, tunnelling aside, half is carried below 101 cm⁻¹ and nine tenths below 202, and the lowest three branches carry 20%. With tunnelling, the conductivity within such a grain is 9.70 W/(m K) along a, 9.70 along b and 10.0 along c.", "By the fitted force constants, the lowest optical mode at Γ is 33 cm⁻¹, moving the atoms mostly perpendicular to c, with 79% of its kinetic energy on In and 21% on O (11% on O1 and 10% on O2); and the lowest mode of the waves that double the cell, at A, is 12 cm⁻¹, moving the atoms mostly perpendicular to c, with 44% of its kinetic energy on In, 43% on Au and 12% on O. Under 40 cm⁻¹ the fit can be off by tens of cm⁻¹, and can hide a weak instability. A mode can be low because its atoms are heavy, so these shares needn't show which atom is held most loosely.", "A separate calculation of its harmonic spectrum, by frozen waves, found no imaginary mode at its own wavevectors.", "The remaining notes are on the crystal's structure and ground state.", "Spin–orbit coupling takes the ground state's density of states at the Fermi level from 0.02 to 0.11 per eV per atom."]}, "run_times": {"this_property": ["Drawing of randomly displaced supercells: 1 s on 4 vCPUs (AMD EPYC).", "r²SCAN single point, 112 runs: from 8 s (24 atoms, 50 k-points) to 33 s (40 atoms, 72 k-points) on 16 vCPUs, summing to 31 min.", "phono3py and FourPhonon, phonon Boltzmann transport with three-phonon scattering and randomly sampled four-phonon processes, after a fit of force constants to given forces (8 atoms, 1,445 three-phonon q-points): 4.2 min on 16 vCPUs (Intel Xeon).", "Together these used 9.3 vCPU-hours."]}}